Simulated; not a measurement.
{"formula": "BiSc2IrO8", "space_group": "Cmmm", "property": "lattice thermal conductivity", "of": {"temperature_K": 600}, "method": {"name": "the phonons' Boltzmann equation with three-phonon, four-phonon and isotope scattering but none by spins, and wave-like tunnelling between branches, on forces from r²SCAN", "program": "The DFT code, phono3py 4.13 and FourPhonon 1.3, with our own scripts for the force constants", "known_error": "In our test of r²SCAN near 300 K on 44 crystals that are bonded in three dimensions, it lay typically 13% above single crystals' measured values and 50% above polycrystals', and one in ten was off by a factor of 2. None of those was a metal or a magnet, or held hydrogen."}, "notes": ["The crystal is taken as perfectly ordered, and any mixing of its elements on one kind of site, as in a solid solution, would usually lower the conductivity, and greatly if their masses differ widely.", "The conductivity is a mean over directions, for the perfect lattice as it is at 0 K, whether or not that survives to this temperature.", "The force constants were fitted to the forces in 58 randomly displaced supercells, with Born charges found by perturbation theory with PBEsol+U, on the crystal as relaxed in that, with a U of 2.5 eV on Ir.", "The forces are those of the antiferromagnetic state that was calculated, at 0 K. Heat that the spins carry is left out, and so is their scattering of phonons. That scattering would lower the lattice's part, above all where the spins are disordered. In our test at 300 K, MnF₂, MnO and MnTe, and NiO and Fe₂O₃ with a U, came out at 0.7 to 1.4 times their measured conductivities, but Cr₂O₃ at 3.4 times.", "The strongest bonds set the cubic forces' share, which says little of a loosely held atom.", "The carriers' medians are weighted by the heat that each mode carries, and that of the free path needn't be the product of the other two. These medians follow whichever modes still carry the heat, so more scattering can raise them.", "Branches are counted from the lowest at each wavevector.", "The phonons' mesh has 686 wavevectors, and a listed mode's share of the heat is that of all its equivalent wavevectors together. The modes nearest Γ also stand for the longer waves that the mesh misses, so their shares, and those of the lowest frequencies, depend on the mesh.", "Tunnelling between branches is in the conductivity, and is left out of the shares of the heat and of the medians.", "The heat capacity and the diffusivity too are the vibrations' alone.", "Wavevectors q are in the reciprocal axes of the conventional cell.", "The vibrations are calculated without spin–orbit coupling, which can shift them with such heavy atoms.", "The remaining notes are on the crystal's structure and ground state.", "The magnetic orders were compared without spin–orbit coupling, which is strong on Ir, and can change which is lowest.", "r²SCAN can choose the wrong magnetic order, or give one to a crystal that really has none."], "caution": "The crystal's structure or ground state is in some doubt; see the notes after the results.", "values": {"conductivity_W_per_m_K": 8.5, "conductivity_by_axis_W_per_m_K": {"a": 7.3, "b": 6.1, "c": 12}, "isotopically_pure_conductivity_W_per_m_K": 8.5, "conductivity_in_100_nm_grains_W_per_m_K": 5.9, "conductivity_by_axis_within_one_100_nm_grain_W_per_m_K": {"a": 5.0, "b": 4.2, "c": 8.6}, "frequency_below_which_heat_is_carried_in_100_nm_grains_cm-1": {"50%": 94, "90%": 257}, "percent_of_heat_by_the_lowest_three_branches_in_100_nm_grains": 62, "lattice_thermal_diffusivity_mm2_per_s": 2.7, "isochoric_heat_capacity_MJ_per_m3_K": 3.14, "heat_carriers": {"median_free_path_nm": 26, "median_speed_km_per_s": 3.3, "median_lifetime_ps": 7.9, "percent_of_heat_capacity_that_carries_half_the_heat": 1.2}, "frequency_below_which_heat_is_carried_cm-1": {"50%": 73, "90%": 213}, "percent_of_heat_by_frequency_cm-1": {"0 to 50": 25, "50 to 100": 40, "100 to 150": 16, "150 to 200": 7, "200 to 250": 5, "250 to 300": 2, "300 to 350": 2, "over 350": 3}, "percent_of_heat_by_branch": {"1": 29, "2": 25, "3": 19, "4": 6, "5": 4, "6": 1, "7 to 36": 16}, "modes_that_carry_the_most_heat": [{"branch": 3, "at": "q = (0, 0, 1/7)", "equivalent_wavevectors": 2, "frequency_cm-1": 55, "speed_km_per_s": 7.3, "lifetime_ps": 30, "percent_of_heat": 3.2}, {"branch": 2, "at": "q = (0, 1/7, 0)", "equivalent_wavevectors": 2, "frequency_cm-1": 22, "speed_km_per_s": 3.1, "lifetime_ps": 170, "percent_of_heat": 3.0}, {"branch": 1, "at": "q = (0, 0, 1/7)", "equivalent_wavevectors": 2, "frequency_cm-1": 24, "speed_km_per_s": 3.2, "lifetime_ps": 140, "percent_of_heat": 2.8}, {"branch": 1, "at": "q = (1/7, 0, 1/7)", "equivalent_wavevectors": 4, "frequency_cm-1": 28, "speed_km_per_s": 2.9, "lifetime_ps": 80, "percent_of_heat": 2.1}, {"branch": 3, "at": "q = (1/7, 1/7, 1/7)", "equivalent_wavevectors": 8, "frequency_cm-1": 76, "speed_km_per_s": 5.9, "lifetime_ps": 8.9, "percent_of_heat": 1.8}, {"branch": 3, "at": "q = (0, 1/7, 1/7)", "equivalent_wavevectors": 4, "frequency_cm-1": 66, "speed_km_per_s": 6.3, "lifetime_ps": 14, "percent_of_heat": 1.8}, {"branch": 3, "at": "q = (1/7, 1/7, 0)", "equivalent_wavevectors": 4, "frequency_cm-1": 56, "speed_km_per_s": 6.4, "lifetime_ps": 13, "percent_of_heat": 1.6}, {"branch": 1, "at": "q = (1/7, 1/7, 0)", "equivalent_wavevectors": 4, "frequency_cm-1": 34, "speed_km_per_s": 3.3, "lifetime_ps": 48, "percent_of_heat": 1.6}], "heat_capacity_weighted_anharmonic_linewidth_percent_of_frequency": 2.8, "cubic_forces_at_classical_thermal_displacements_percent_of_harmonic": 19, "four_phonon_percent_of_heat_carrying_phonons_scattering": 8, "tunnelling_percent_of_conductivity": 6}, "structure": {"cell": {"a": 6.674, "b": 6.835, "c": 6.43}, "sites": [["Bi", "2a", 0, 0, 0], ["Sc", "4l", 0, 0.5, 0.2544], ["Ir", "2d", 0, 0, 0.5], ["O", "4g", 0.3119, 0, 0], ["O", "4h", 0.2873, 0, 0.5], ["O", "8n", 0, 0.1889, 0.2697]], "relaxed_in": "r²SCAN", "starting_structure": "a calculated one from the Alexandria database"}, "ground_state": {"method": "r²SCAN", "program": "dft", "energy_above_hull_meV_per_atom": 0, "magnetic_order": "antiferromagnetic"}, "notes_on_the_results": {"notes": ["The conductivity would be 9% higher without four-phonon scattering, and unchanged in the relaxation-time approximation.", "Our own correction for the longest sound waves, which phono3py's mesh samples poorly, gives 12% of the conductivity.", "The grains' walls are taken to scatter every phonon. The conductivity in grains includes 0.47 W/(m K) of tunnelling, which was calculated again with the walls' scattering added to the modes' widths. The values by axis within one grain include tunnelling.", "Tunnelling isn't calculated again for the mean values without four-phonon scattering and with one isotope of each element, but is held at 0.47 W/(m K).", "By the fitted force constants, the lowest optical mode at Γ is 109 cm⁻¹, moving the atoms mostly along b, with 58% of its kinetic energy on Bi, 31% on Ir and 11% on O; and the lowest mode of the waves that double the cell, at q = (1, 0, 1/2), is 57 cm⁻¹, moving the atoms mostly along b, with 85% of its kinetic energy on Bi. A mode can be low because its atoms are heavy, so these shares needn't show which atom is held most loosely.", "A separate calculation of its harmonic spectrum, by frozen waves, found no imaginary mode at its own wavevectors.", "The remaining notes are on the crystal's structure and ground state.", "Without a U, the gap in r²SCAN of a compound with moments on an open d shell can be several times too narrow."]}, "run_times": {"this_property": ["Drawing of randomly displaced supercells: 3 s on 4 vCPUs (AMD EPYC).", "r²SCAN single point, 62 runs (spin-polarised): from 15 s (72 atoms, 2×2×2 k-mesh) to 89 s (120 atoms, 12 k-points) on 16 vCPUs, summing to 47 min.", "PBEsol+U single point, 4 runs (24 atoms, spin-polarised): from 9 s (16 k-points, light settings) to 16 s (32 k-points) on 4 vCPUs (AMD EPYC), summing to 49 s.", "PBEsol+U single point (24 atoms, 128 k-points, spin-polarised): 12 s on 16 vCPUs (AMD EPYC).", "PBEsol+U search for the lowest filling of the orbitals, 2 runs (24 atoms, 16 k-points, spin-polarised, light settings): 11 to 15 s each on 4 vCPUs (AMD EPYC).", "PBEsol+U relaxation (24 atoms, 72 k-points, spin-polarised, 6 steps): 16 s on 16 vCPUs (AMD EPYC).", "PBEsol+U single point with band energies, 3 runs (24 atoms, 128 k-points, spin-polarised): from 13 s (bands at 15 k-points) to 26 s (bands at 96 k-points) on 16 vCPUs (AMD EPYC), summing to 56 s.", "PBEsol+U DFPT permittivity and Born charges with their ground state (24 atoms, 128 k-points, further k-points of its own for the field's response, spin-polarised): 64 s on 16 vCPUs (AMD EPYC).", "phono3py and FourPhonon, phonon Boltzmann transport with three-phonon scattering and randomly sampled four-phonon processes, after a fit of force constants to given forces (12 atoms, 686 three-phonon q-points): 3.0 min on 16 vCPUs (AMD EPYC).", "Together these used 14 vCPU-hours."]}}